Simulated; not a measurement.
{"formula": "TlAuCl2", "space_group": "R-3m", "property": "relaxed structure and formation energy", "method": {"name": "r²SCAN+rVV10", "program": "our DFT code"}, "notes": ["A learned potential took the relaxation's first steps, and DFT finished it. No distortion of lower symmetry was looked for, except any that an order of spins or orbitals brings, so the crystal may be unstable against one.", "The values with spin–orbit coupling rest on a further run, with no atom moved. All the others leave it out. In our tests on six compounds, our DFT code and VASP differed by 0.01 eV per atom on average in the coupling's effect on the formation energy.", "The hull is built from a list of measured and predicted phases of these elements, in the same method. Most of those were relaxed by a learned potential and then loosely by DFT, which in a few left the potential's cell as it was.", "In our tests the cohesive energies of 22 transition metals missed by 0.4 eV per atom on average, and a compound carries its elements' errors in proportion.", "Without spin–orbit coupling, which lowers free atoms of Tl, Pb, Bi and Po, the cohesive energy is too high.", "The formation energy is relative to hcp Tl, fcc Au and Cl₂ molecules.", "In our tests on compounds of Rh, Ir, Pd, Pt or Au with oxygen or a halogen, the gap in r²SCAN+rVV10 was typically 30 to 50% narrower than HSE06's, which may itself be too wide.", "With spin–orbit coupling a gap in r²SCAN+rVV10 is usually too narrow, so it needn't be nearer the real one than the gap without."], "caution": "Some of these results are doubtful; see the notes after them.", "structure": {"cell": {"a": 4.123, "c": 25.678}, "sites": [["Tl", "3a", 0, 0, 0], ["Au", "3b", 0, 0, 0.5], ["Cl", "6c", 0, 0, 0.4115]], "relaxed_in": "r²SCAN+rVV10", "before_relaxation": {"source": "a calculated one from the Alexandria database", "space_group": "R-3m", "cell": {"a": 5.091, "c": 22.237}, "sites": [["Tl", "3a", 0, 0, 0], ["Au", "3b", 0, 0, 0.5], ["Cl", "6c", 0, 0, 0.397]]}}, "values": {"formation_energy_eV_per_atom": -0.644, "energy_above_hull_meV_per_atom": 168, "cohesive_energy_eV_per_atom": 2.84, "band_gap_eV": 2.54, "gap_is_direct": false, "least_direct_gap_eV": 3.0, "density_g_per_cm3": 6.22, "volume_Å3_per_atom": 31.51, "magnetic_order": "none", "formation_energy_with_spin_orbit_eV_per_atom": -0.583, "band_gap_with_spin_orbit_eV": 2.22, "least_direct_gap_with_spin_orbit_eV": 2.59, "dimensions_of_bonding": 3, "is_polar": false, "nearest_neighbours_Å": {"Au–Cl": 2.27, "Tl–Cl": 3.11}, "neighbours": {"Tl": "6 Cl at 3.11 Å [TlCl₆ octahedron, angles 83 to 97°]", "Au": "2 Cl at 2.27 Å (180° apart)", "Cl": "1 Au at 2.27 Å and 3 Tl at 3.11 Å"}, "lowest_mixture_of_other_formulas": [{"formula": "Tl2Cl3", "space_group": "Pnma", "share_of_atoms": 0.5, "formation_energy_eV_per_atom": -1.147, "structure_is_from": "the Materials Project"}, {"formula": "TlAuCl4", "space_group": "C2/c", "share_of_atoms": 0.3, "formation_energy_eV_per_atom": -0.794, "structure_is_from": "the Materials Project"}, {"formula": "Au", "share_of_atoms": 0.2}], "energy_above_that_mixture_meV_per_atom": 168}, "notes_on_the_results": {"notes": ["The crystal's relaxation moved far from the starting structure.", "Through its 6 Cl, Tl shares edges with 6 Tl. That count leaves out Au.", "Another structure of this formula, one from Alexandria in space group R-3m too, lies 2 meV per atom above the crystal, which counts as a tie, and its volume is about 15% larger.", "No moments survive from a start with parallel spins.", "The band gap is indirect, from a point near k = (0.14, 0.43, 1) to the zone-boundary point k = (0.5, 0, 0.5). The least direct gap lies at the zone-boundary point k = (0.5, 0, 0.5). Here k is in the reciprocal axes of the conventional cell."], "on_the_method": {"known_error": "On compounds with a large volume per atom in our tests, it missed measured formation enthalpies by 0.06 eV per atom and volumes by 1.7% on average. Its competing phases and elements may have used any of our builds. Put on one zero, their energies agreed within 0.13 meV per atom in nine of ten, but about one magnetic run in fifty ended in another state."}}, "run_times": {"relaxation_and_ground_state": ["The learned potential PET-MAD, first guess at the structure, which DFT may not use (4 atoms): 12 s on 4 vCPUs (Intel Xeon).", "Our DFT code, r²SCAN+rVV10 single point, 2 runs (4 atoms): 3 s (50 k-points) and 8 s (108 k-points, spin-polarised) on 4 vCPUs (Intel Xeon).", "Our DFT code, r²SCAN+rVV10 relaxation, 3 runs (4 atoms): from 5 s (100 k-points, 2 steps) to 11 s (108 k-points, 12 steps) on 4 vCPUs, summing to 26 s.", "Our DFT code, r²SCAN+rVV10 single point with band energies, 4 runs (4 atoms, 100 k-points): from 4 s (bands at 19 k-points) to 5 s (bands at 51 k-points) on 4 vCPUs, summing to 17 s.", "Our DFT code, r²SCAN+rVV10+SOC single point with band energies (4 atoms, 50 k-points, bands at 10 k-points): 5 s on 4 vCPUs (Intel Xeon).", "Our DFT code, r²SCAN+rVV10+SOC single point with band energies (4 atoms, 50 k-points, with a search for the band edges over many further k-points): 5 s on 16 vCPUs (Intel Xeon).", "Together these used 6.1 vCPU-minutes."]}}